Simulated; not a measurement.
{"formula": "Y3In2Ga3O12", "space_group": "Ia-3d", "property": "Bader charges", "method": {"name": "r²SCAN, with Bader's analysis of the density", "program": "our DFT code", "known_error": "In our tests on over 100 crystals, our DFT code's and VASP's mean charges of an element differed by 0.01 e in the median, and by about 0.3 e at most, in perchlorates, where our DFT code's match a calculation with all the electrons."}, "notes": ["A Bader charge is not an oxidation state: in a salt it's usually smaller, and in an alloy it also counts how the atoms share the space.", "Our own script averages the atoms' charges, and gives any maximum of the density on a bond between two like atoms of a non-metal or metalloid to those atoms.", "The remaining notes are on the crystal's structure and ground state.", "The gap in r²SCAN is typically 20 to 30% too narrow, by our tests."], "structure": {"cell": {"a": 12.585}, "sites": [["Y", "24c", 0.125, 0, 0.25], ["In", "16a", 0, 0, 0], ["Ga", "24d", 0.375, 0, 0.25], ["O", "96h", 0.0281, 0.0605, 0.6573]], "relaxed_in": "r²SCAN", "starting_structure": "a calculated one from the Materials Project"}, "values": {"mean_charges_e": {"Y": 2.29, "In": 1.98, "Ga": 1.9, "O": -1.38}, "mean_basin_volumes_Å3": {"Y": 12.3, "In": 11.3, "Ga": 8.9, "O": 13.6}}, "ground_state": {"method": "r²SCAN", "program": "our DFT code", "energy_above_hull_meV_per_atom": 0, "magnetic_order": "none"}, "run_times": {"this_property": ["Our DFT code, r²SCAN single point with Bader charges (80 atoms, 4×4×4 k-mesh): 48 s on 16 vCPUs (Intel Xeon)."]}}